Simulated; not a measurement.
{"formula": "TlBC4N4", "space_group": "I4_1/a", "property": "effective masses", "method": {"name": "r²SCAN without spin–orbit coupling or phonons, as the bare bands' conductivity masses, averaged over each edge's carriers at 300 K", "program": "The DFT code and BoltzTraP2 26.3.1"}, "notes": ["A carrier's mass is the harmonic mean over directions.", "The distance to the next band is the least at one k-point, among the states within 0.1 eV of the edge.", "Spin–orbit coupling on its heavy atoms can change the masses markedly.", "Values are capped at 50 mₑ. A heavier mass is only rough, and the interpolation's noise can make it far too light.", "Coordinates of k are in the reciprocal axes of the conventional cell.", "The remaining notes are on the crystal's structure and ground state.", "The gap in r²SCAN is typically 20 to 30% too narrow, by our tests.", "With spin–orbit coupling a gap in r²SCAN is usually too narrow, so it needn't be nearer the real one than the gap without."], "caution": "Some of these results are doubtful; see the notes after them.", "values": {"electron_mass_mₑ": 2.9, "electron_masses_by_direction_mₑ": {"in the ab plane": 5.2, "along c": 1.5}, "electron_density_of_states_mass_mₑ": 2.9, "effective_density_of_conduction_states_at_300_K_per_cm3": 1.3e+20, "conduction_bottom_at": "Γ", "distance_to_the_next_conduction_band_eV": 0.0, "hole_mass_mₑ": 4.2, "hole_masses_by_direction_mₑ": {"in the ab plane": 2.9, "along c": "over 50"}, "hole_density_of_states_mass_mₑ": 9.9, "effective_density_of_valence_states_at_300_K_per_cm3": 7.8e+20, "valence_top_at": "zone-boundary point k = (0.5, 0.5, 0.5)", "distance_to_the_next_valence_band_eV": 0.0}, "structure": {"origin_choice": 2, "cell": {"a": 7.032, "c": 14.376}, "sites": [["Tl", "4a", 0, 0.25, 0.125], ["B", "4b", 0, 0.25, 0.625], ["C", "16f", 0.1102, 0.3997, 0.6874], ["N", "16f", 0.1929, 0.0102, 0.2692]], "relaxed_in": "r²SCAN", "starting_structure": "a measured one from the Crystallography Open Database"}, "ground_state": {"method": "r²SCAN", "program": "dft", "energy_above_hull_meV_per_atom": 487, "magnetic_order": "none"}, "notes_on_the_results": {"notes": ["Holes, whose edge lies at the zone-boundary point k = (0.5, 0.5, 0.5): 2.85 mₑ in the ab plane and 95 along c, with a harmonic mean of 4.22. Their density-of-states mass, with all bands and valleys, is 9.86 mₑ. Two bands meet at the edge, to within 5 meV."], "on_the_method": {"known_error": "We have no test on bands as narrow as its holes', whose masses depend strongly on the functional, and whose real carriers often hop as small polarons."}}, "run_times": {"this_property": ["r²SCAN single point with band energies, 5 runs (20 atoms, 32 k-points): from 7 s (bands at 132 k-points) to 26 s (bands at 320 k-points) on 16 vCPUs, summing to 73 s.", "r²SCAN single point with band energies (20 atoms, 32 k-points, bands at 1 k-point): 10 s on 4 vCPUs (Intel Xeon).", "BoltzTraP2, band interpolation and Boltzmann transport (20 atoms, 8 bands, 300 irreducible k-points): 5 s on 4 vCPUs (Intel Xeon).", "Together these used 20 vCPU-minutes."]}}